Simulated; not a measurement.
{"formula": "PbAuO2", "space_group": "P-1", "property": "relaxed structure and formation energy", "method": {"name": "r²SCAN", "program": "dft", "known_error": "On oxides and halides in our tests, it missed measured formation enthalpies by 0.07 eV per atom and volumes by 1% on average. Its competing phases and elements may have used any of our builds. Put on one zero, their energies agreed within 0.13 meV per atom in nine of ten, but about one magnetic run in fifty ended in another state."}, "notes": ["A learned potential took the relaxation's first steps, and DFT finished it. No distortion of lower symmetry was looked for, except any that an order of spins or orbitals brings, so the crystal may be unstable against one.", "The values with spin–orbit coupling rest on a further run, with no atom moved. All the others leave it out. In our tests on four compounds of Pb, formation energies lay 0.12 eV per atom below measured enthalpies on average without the coupling, and 0.03 below with it.", "The hull is built from a list of measured and predicted phases of these elements, in the same method. Most of those were relaxed by a learned potential and then loosely by DFT, which in a few left the potential's cell as it was.", "In our tests the cohesive energies of 22 transition metals missed by 0.4 eV per atom on average, and a compound carries its elements' errors in proportion.", "Without spin–orbit coupling, which lowers free atoms of Tl, Pb, Bi and Po, the cohesive energy is too high.", "A label such as Au1 counts that element's sites, in the structure's order.", "The formation energy is relative to fcc Pb, fcc Au and O₂ molecules.", "The relaxed crystal is itself among the listed phases, one from the Materials Project."], "caution": "Some of these results are doubtful; see the notes after them.", "structure": {"cell": {"a": 3.655, "b": 5.569, "c": 6.856, "alpha": 88.29, "beta": 83.51, "gamma": 89.28}, "sites": [["Pb", "2i", 0.3083, 0.4983, 0.2597], ["Au", "1a", 0, 0, 0], ["Au", "1b", 0, 0, 0.5], ["O", "2i", 0.1261, 0.8268, 0.747], ["O", "2i", 0.2182, 0.3136, 0.5632]], "relaxed_in": "r²SCAN", "before_relaxation": {"source": "a calculated one from the Materials Project", "space_group": "P-1", "cell": {"a": 3.653, "b": 5.56, "c": 6.869, "alpha": 87.7, "beta": 82.82, "gamma": 88.91}, "sites": [["Pb", "2i", 0.3175, 0.5012, 0.2591], ["Au", "1a", 0, 0, 0], ["Au", "1b", 0, 0, 0.5], ["O", "2i", 0.1183, 0.8232, 0.7487], ["O", "2i", 0.2185, 0.3127, 0.5635]]}}, "values": {"formation_energy_eV_per_atom": -0.717, "energy_above_hull_meV_per_atom": 51, "cohesive_energy_eV_per_atom": 3.7, "band_gap_eV": 0.57, "gap_is_direct": false, "least_direct_gap_eV": 1.16, "density_g_per_cm3": 10.45, "volume_Å3_per_atom": 17.32, "magnetic_order": "none", "formation_energy_with_spin_orbit_eV_per_atom": -0.658, "band_gap_with_spin_orbit_eV": 0.56, "least_direct_gap_with_spin_orbit_eV": 1.11, "dimensions_of_bonding": 3, "is_polar": false, "nearest_neighbours_Å": {"Au–O": 2.01, "Pb–O": 2.28}, "neighbours": {"Pb": "5 O at 2.28 to 2.73 Å", "Au1": "2 O at 2.01 Å (180° apart)", "Au2": "4 O (2 at 2.01 and 2 at 2.02 Å) [AuO₄ square, angles 85 to 95°]", "O1": "2 Au at 2.01 and 2.02 Å (116° apart) and 2 Pb at 2.43 and 2.73 Å", "O2": "1 Au at 2.01 Å and 3 Pb (1 at 2.28, 1 at 2.40 and 1 at 2.48 Å)"}, "shortest_distances_of_other_pairs_Å": {"Pb–Au": 3.33, "Au–Au": 3.43, "Pb–Pb": 3.66}, "lowest_mixture_of_other_formulas": [{"formula": "Pb3O4", "space_group": "P4_2/mbc", "share_of_atoms": 0.438, "formation_energy_eV_per_atom": -1.166, "structure_is_from": "the Materials Project"}, {"formula": "PbAu2O4", "space_group": "I4_1/a", "share_of_atoms": 0.438, "formation_energy_eV_per_atom": -0.591, "structure_is_from": "OQMD"}, {"formula": "Au", "share_of_atoms": 0.125}], "energy_above_that_mixture_meV_per_atom": 51}, "notes_on_the_results": {"notes": ["With a gap as narrow as this crystal's, r²SCAN can put the wrong valley lowest, as it does in Ge.", "Through its 5 O, Pb shares edges with 4 Pb and 1 Au, and corners with 5 Au. Through its 2 O, Au1 shares corners with 4 Pb and 2 Au (Au–O–Au 116°). Through its 4 O, Au2 shares edges with 2 Pb, and corners with 6 Pb and 2 Au (Au–O–Au 116°).", "Learned potentials relaxed some other structures of this formula and put them higher, and DFT didn't calculate them, so one may still be lower. The nearest are in space groups C2/m and P2/m, and are estimated to lie about 55 and 60 meV per atom higher.", "No moments survive from a start with parallel spins.", "The band gap is indirect, from the zone-boundary point k = (0.5, 0, 0) to a point near k = (−0.45, 0.41, 0.37). The least direct gap lies at a point near k = (−0.41, 0.35, 0.3). Here k is in the reciprocal axes of the conventional cell.", "In our tests on compounds of Rh, Ir, Pd, Pt or Au with oxygen or a halogen, so narrow a gap in r²SCAN was typically 45 to 65% narrower than HSE06's, which may itself be too wide."]}, "run_times": {"relaxation_and_ground_state": ["r²SCAN single point, 2 runs (8 atoms): 10 s (84 k-points) and 16 s (72 k-points, spin-polarised) on 4 vCPUs (Intel Xeon).", "r²SCAN single point, 2 runs (8 atoms): 6 s (300 k-points) and 11 s (320 k-points) on 16 vCPUs (AMD EPYC).", "r²SCAN relaxation (8 atoms, 144 k-points, 6 steps): 8 s on 16 vCPUs (AMD EPYC).", "r²SCAN single point with band energies (8 atoms, 168 k-points, bands at 456 k-points): 8 s on 16 vCPUs (AMD EPYC).", "r²SCAN single point with band energies, 2 runs (8 atoms, 168 k-points): 28 s (bands at 37 k-points) and 29 s (bands at 45 k-points) on 4 vCPUs (Intel Xeon).", "r²SCAN+SOC single point with band energies (8 atoms, 84 k-points, bands at 16 k-points): 7 s on 16 vCPUs (AMD EPYC).", "Together these used 16 vCPU-minutes."]}}